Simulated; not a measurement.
{"material": "amorphous SiO₂/largely crystalline HfO₂ with an oxide layer of 75% Dy and 25% Ce", "family": "dipole layers between amorphous silica and largely crystalline hafnia", "design": {"dopant": "Ce", "codopant": "Dy", "share": 75}, "added_cations_1e14_per_cm2": {"Ce": 1.81, "Dy": 5.44}, "method": "Learned potentials made this structure. NEP89 quenched the two films, and PET-MAD relaxed them, and then, with every mass set to 25 u, melted the middle of the stack at 5000 K, held it at 3200 K for 4.5 ps, cooled it to 1400 K in 9 ps and then to 100 K, and relaxed it. r²SCAN in our DFT code at 500 eV (PAW, Γ point, dipole correction) then relaxed it for up to 12 steps, towards 0.12 eV/Å. Atoms tagged 0 stayed where the potentials put them, and those tagged 2 moved as one body. The undoped stacks' and crystalline oxides' values were calculated beforehand in our DFT code, with the same PAW files. A threshold shift is the vacuum step of a blank, which is the same stack with a layer of HfO₂, less this stack's. The learned potential is poor for open 4f shells, so it melted Y in place of Dy, and only the DFT relaxation tells the two apart. There Dy is trivalent, with its 4f electrons held in the core, so their levels are left out of the gap.", "check_against_measurements": "This method missed its check: for six elements, differences between mean shifts were 0.32 V off, where 0.25 was allowed and predicting no change gives 0.44. That supports a large change's direction, and not its size. The other quantities are unchecked. No measured shift was compared for Ce. Measured with Dy alone, in other stacks: about −0.25 V from a 1 nm cap, of which an unknown share reached the interface (Van Elshocht et al., Journal of Vacuum Science and Technology B 27, 209, 2009).", "limits": "There is no silicon channel, gate metal or fixed charge, and the layer was put at the interface by hand. The potentials have no explicit long-range electrostatics. PET-MAD's energies favour large dipoles more than r²SCAN's do, so it probably exaggerates differences between layers. The slab's free faces can set its gap. The melt's height is fixed by an assumed volume for each oxide, which the added thickness mostly repeats.", "note": "This is one small glass. Its step scatters from glass to glass by 0.6 to 1.2 V, depending on the layer, so only the mean of many is a prediction. A state's shares are as our DFT code divides it among the atoms, and another division would give other shares.", "caution": "Some of these results are doubtful; see the notes after them.", "zero_of_the_shifts": "The blank only adds HfO₂ to HfO₂, which should shift nothing, yet its vacuum step lies 0.26 ± 0.05 V from that of the stack with no layer, for an unknown cause. So the zero of these shifts is unsure by about that much, and those from the blank were mostly more negative than the measured ones.", "threshold_shift_of_all_cells_V": {"mean": -0.515, "standard_error": 0.065, "cells": 123, "mean_from_the_stack_with_no_layer": -0.246}, "r2SCAN": {"vacuum_step_hafnia_less_silica_eV": -0.486, "slab_gap_eV": 0.882, "highest_filled_state_shares": {"O": 0.96, "Si": 0.0, "Hf": 0.04, "Dy": 0.0, "Ce": 0.0}, "lowest_empty_state_shares": {"O": 0.04, "Si": 0.0, "Hf": 0.0, "Dy": 0.0, "Ce": 0.95}, "threshold_shift_V": -1.074, "largest_force_left_eV_per_angstrom": 0.106, "dopants": {"Ce": {"effective_coordination_number": 5.11, "oxygen_bond_angstrom": 2.289, "share_of_its_oxygens_on_Si": 0.58, "share_of_its_oxygens_on_Hf": 0.58}, "Dy": {"effective_coordination_number": 5.17, "oxygen_bond_angstrom": 2.263, "share_of_its_oxygens_on_Si": 0.54, "share_of_its_oxygens_on_Hf": 0.57}}, "Si_O_Si_bridges": 38, "oxygens_on_one_Si": 20, "O_O_bonds": 0}, "structure_from_the_learned_potentials": {"cell_angstrom": [10.5, 10.5, 29.0], "elements": "O O Si O O O O Si Si O O Si O O O Si O O Si Si Si O O Si O O O Si O O Si Si O O O O O Si Si O O O Si Si O O Si O O Si O O O O O O O O O Si O Si Si O O O O Si Si O O Si O Hf O Hf O Hf Hf O O Hf Hf O O O O Hf O O O O O O O Hf O Hf O Hf O Hf O O Hf O O Hf O O O Hf O Hf O O O O O Hf O O O Hf O O O O Hf Hf O Hf Hf Hf O O O Hf O O O O O Hf Dy Dy O Dy O Ce Dy O Ce O Dy O O Dy O O O O O O O", "tags": "011101000101001110010010000011001100010010101110111010100001101011110111112211121121222211222112111112122111222222221111121112121221121222211222111111111111111111111", "positions_angstrom": [[2.293, 9.936, 7.098], [7.859, 0.704, 10.054], [5.63, 6.603, 12.167], [2.776, 5.712, 10.394], [10.026, 10.475, 7.303], [5.155, 0.571, 16.031], [7.614, 9.796, 5.994], [3.198, 8.731, 6.504], [0.568, 2.601, 8.571], [8.377, 8.816, 14.623], [9.346, 1.275, 5.206], [5.288, 0.585, 12.322], [1.461, 1.271, 8.579], [9.196, 4.045, 5.338], [6.789, 0.266, 12.942], [6.702, 6.69, 9.558], [7.734, 5.628, 10.249], [6.15, 9.936, 8.15], [1.002, 10.329, 7.998], [7.692, 4.69, 11.567], [3.392, 6.002, 7.38], [3.493, 7.612, 7.656], [5.942, 7.231, 15.777], [0.441, 7.893, 5.703], [5.853, 1.203, 6.188], [0.282, 7.858, 7.345], [1.754, 5.787, 7.446], [6.083, 5.442, 6.645], [7.379, 8.132, 9.659], [5.441, 0.244, 10.682], [0.398, 6.431, 8.155], [9.341, 2.633, 6.127], [5.384, 6.68, 10.566], [3.601, 3.292, 10.729], [2.081, 8.043, 5.431], [0.166, 2.857, 7.029], [4.703, 9.292, 6.022], [2.974, 4.301, 9.648], [6.062, 10.117, 6.533], [10.09, 9.16, 5.122], [1.227, 10.42, 11.824], [6.029, 2.026, 8.649], [1.494, 6.504, 10.899], [9.2, 10.286, 5.898], [0.685, 9.479, 9.361], [1.503, 3.752, 9.211], [3.636, 0.067, 16.371], [9.614, 5.577, 7.56], [9.377, 1.826, 12.124], [3.457, 3.017, 12.364], [9.768, 2.5, 9.561], [6.267, 6.156, 8.088], [10.123, 2.921, 14.957], [4.55, 5.86, 6.179], [4.293, 10.05, 13.076], [10.116, 6.56, 5.192], [7.469, 5.895, 5.872], [5.995, 3.833, 6.649], [8.076, 2.392, 7.107], [6.315, 0.582, 9.345], [4.792, 2.094, 12.618], [9.087, 5.544, 5.983], [8.679, 2.066, 10.679], [3.85, 4.76, 8.35], [9.904, 8.543, 11.631], [1.933, 8.027, 11.125], [6.736, 7.763, 12.59], [0.782, 9.187, 10.953], [6.465, 2.39, 7.131], [7.518, 3.166, 10.977], [0.347, 6.468, 9.738], [0.228, 7.142, 18.053], [3.309, 10.406, 17.936], [0.678, 1.554, 16.275], [4.716, 0.45, 21.868], [8.208, 1.712, 23.447], [0.265, 0.006, 17.477], [1.222, 3.578, 19.193], [9.218, 9.536, 16.304], [6.454, 2.863, 23.876], [0.064, 3.082, 17.448], [5.216, 6.598, 20.01], [9.954, 4.298, 22.345], [8.305, 4.885, 17.555], [4.715, 5.7, 21.863], [9.961, 0.421, 23.822], [1.205, 0.455, 21.864], [4.71, 6.959, 23.445], [4.409, 6.976, 13.165], [3.354, 4.41, 13.192], [9.964, 8.113, 23.874], [8.211, 8.428, 22.061], [4.713, 8.427, 22.056], [7.103, 7.029, 19.701], [1.471, 8.093, 18.482], [4.709, 1.712, 23.447], [1.185, 1.673, 19.455], [2.644, 6.151, 13.989], [6.518, 9.695, 20.251], [4.384, 3.61, 18.777], [2.929, 9.801, 20.312], [1.206, 1.712, 23.446], [10.142, 7.692, 16.612], [1.205, 3.179, 22.055], [1.207, 6.963, 23.441], [2.95, 4.094, 20.217], [2.767, 3.228, 17.813], [6.432, 1.879, 16.795], [6.465, 0.422, 23.819], [4.708, 3.174, 22.053], [2.958, 5.67, 23.807], [9.961, 9.55, 22.348], [8.204, 5.705, 21.864], [2.957, 4.293, 22.342], [8.206, 3.178, 22.057], [1.2, 5.703, 21.861], [6.357, 4.613, 20.095], [0.765, 5.285, 14.71], [5.719, 3.722, 17.234], [8.202, 8.748, 19.62], [0.72, 5.597, 17.777], [2.958, 8.11, 23.873], [8.13, 0.884, 16.314], [4.71, 10.322, 19.591], [9.92, 4.279, 20.117], [6.459, 5.67, 23.82], [9.96, 9.589, 20.17], [6.458, 8.112, 23.878], [10.05, 4.679, 16.284], [6.464, 9.545, 22.35], [8.216, 0.454, 21.866], [1.188, 10.246, 19.389], [8.281, 5.29, 19.534], [6.457, 4.297, 22.347], [2.517, 0.986, 15.609], [9.956, 2.864, 23.874], [2.958, 0.421, 23.815], [8.21, 6.96, 23.449], [2.957, 2.862, 23.872], [8.689, 5.673, 15.076], [6.998, 2.93, 15.147], [1.21, 8.43, 22.051], [9.955, 5.671, 23.817], [2.961, 9.546, 22.348], [7.892, 9.196, 11.381], [6.706, 5.092, 15.845], [2.096, 2.248, 12.79], [2.064, 10.131, 13.686], [9.511, 7.056, 19.154], [5.816, 8.738, 14.534], [3.393, 7.492, 17.371], [9.03, 4.793, 12.446], [9.873, 7.051, 13.849], [3.264, 6.135, 15.76], [8.411, 1.537, 14.167], [4.344, 5.725, 18.523], [7.959, 9.206, 17.79], [0.392, 3.671, 12.975], [3.59, 9.089, 15.676], [6.379, 5.16, 12.48], [5.328, 1.619, 18.735], [1.012, 5.813, 12.271], [4.698, 8.296, 19.016], [10.39, 0.282, 14.892], [1.366, 7.915, 13.989]]}, "structure_after_r2SCAN": {"cell_angstrom": [10.5, 10.5, 29.0], "elements": "O O Si O O O O Si Si O O Si O O O Si O O Si Si Si O O Si O O O Si O O Si Si O O O O O Si Si O O O Si Si O O Si O O Si O O O O O O O O O Si O Si Si O O O O Si Si O O Si O Hf O Hf O Hf Hf O O Hf Hf O O O O Hf O O O O O O O Hf O Hf O Hf O Hf O O Hf O O Hf O O O Hf O Hf O O O O O Hf O O O Hf O O O O Hf Hf O Hf Hf Hf O O O Hf O O O O O Hf Dy Dy O Dy O Ce Dy O Ce O Dy O O Dy O O O O O O O", "tags": "011101000101001110010010000011001100010010101110111010100001101011110111112211121121222211222112111112122111222222221111121112121221121222211222111111111111111111111", "positions_angstrom": [[2.293, 9.936, 7.098], [7.914, 0.656, 9.953], [5.83, 6.554, 12.149], [2.839, 5.642, 10.417], [10.026, 10.475, 7.303], [5.519, 0.393, 15.811], [7.614, 9.796, 5.994], [3.198, 8.731, 6.504], [0.568, 2.601, 8.571], [8.69, 8.945, 14.391], [9.346, 1.275, 5.206], [5.462, 0.575, 12.287], [1.461, 1.271, 8.579], [9.196, 4.045, 5.338], [6.977, 0.229, 12.842], [6.815, 6.613, 9.54], [7.815, 5.49, 10.188], [6.15, 9.936, 8.15], [1.002, 10.329, 7.998], [7.844, 4.573, 11.526], [3.392, 6.002, 7.38], [3.493, 7.612, 7.656], [6.238, 7.125, 15.54], [0.441, 7.893, 5.703], [5.853, 1.203, 6.188], [0.282, 7.858, 7.345], [1.754, 5.787, 7.446], [6.083, 5.442, 6.645], [7.521, 8.04, 9.637], [5.503, 0.246, 10.655], [0.398, 6.431, 8.155], [9.341, 2.633, 6.127], [5.521, 6.582, 10.568], [3.677, 3.19, 10.65], [2.081, 8.043, 5.431], [0.166, 2.857, 7.029], [4.703, 9.292, 6.022], [3.01, 4.246, 9.64], [6.062, 10.117, 6.533], [10.09, 9.16, 5.122], [1.352, 10.418, 11.69], [6.029, 2.026, 8.649], [1.578, 6.504, 10.848], [9.2, 10.286, 5.898], [0.677, 9.443, 9.317], [1.515, 3.731, 9.241], [3.97, -0.067, 16.118], [9.614, 5.577, 7.56], [9.522, 1.633, 11.963], [3.57, 2.902, 12.282], [9.734, 2.54, 9.486], [6.267, 6.156, 8.088], [10.458, 2.837, 14.795], [4.55, 5.86, 6.179], [4.5, 10.013, 13.029], [10.116, 6.56, 5.192], [7.469, 5.895, 5.872], [5.995, 3.833, 6.649], [8.076, 2.392, 7.107], [6.346, 0.582, 9.318], [4.961, 2.091, 12.583], [9.087, 5.544, 5.983], [8.727, 1.993, 10.618], [3.85, 4.76, 8.35], [10.06, 8.483, 11.606], [2.072, 8.019, 10.995], [6.931, 7.733, 12.51], [0.894, 9.158, 10.89], [6.465, 2.39, 7.131], [7.548, 3.048, 10.999], [0.394, 6.447, 9.733], [0.387, 6.976, 17.778], [3.592, 10.227, 17.66], [1.107, 1.564, 16.221], [4.872, 0.188, 21.533], [8.364, 1.45, 23.112], [0.596, -0.092, 17.27], [1.271, 3.393, 18.996], [9.546, 9.535, 16.148], [6.61, 2.601, 23.541], [0.102, 2.921, 17.308], [5.354, 6.34, 19.692], [10.11, 4.036, 22.01], [8.358, 4.641, 17.25], [4.871, 5.438, 21.528], [10.117, 0.16, 23.486], [1.361, 0.193, 21.528], [4.866, 6.698, 23.109], [4.597, 6.892, 13.116], [3.291, 4.322, 13.032], [10.12, 7.851, 23.539], [8.367, 8.166, 21.726], [4.869, 8.165, 21.72], [7.231, 6.824, 19.37], [1.618, 7.919, 18.255], [4.865, 1.45, 23.112], [1.357, 1.497, 19.21], [2.807, 6.136, 13.882], [6.69, 9.519, 19.917], [4.378, 3.405, 18.26], [3.117, 9.577, 19.995], [1.362, 1.451, 23.111], [10.359, 7.605, 16.342], [1.361, 2.917, 21.719], [1.363, 6.701, 23.106], [3.106, 3.831, 19.829], [2.711, 2.908, 17.343], [6.707, 1.806, 16.574], [6.621, 0.16, 23.484], [4.864, 2.912, 21.717], [3.114, 5.408, 23.471], [10.117, 9.288, 22.012], [8.36, 5.444, 21.529], [3.113, 4.031, 22.007], [8.362, 2.916, 21.721], [1.356, 5.441, 21.526], [6.511, 4.406, 19.756], [0.917, 5.27, 14.598], [5.724, 3.582, 16.756], [8.341, 8.53, 19.296], [0.848, 5.426, 17.508], [3.114, 7.848, 23.537], [8.41, 0.798, 16.209], [4.895, 10.167, 19.32], [10.018, 4.063, 19.833], [6.615, 5.408, 23.485], [10.096, 9.364, 19.858], [6.614, 7.85, 23.542], [10.148, 4.497, 16.073], [6.62, 9.283, 22.015], [8.372, 0.193, 21.53], [1.342, 10.061, 19.207], [8.384, 5.097, 19.222], [6.613, 4.035, 22.012], [2.889, 0.883, 15.387], [10.112, 2.602, 23.539], [3.114, 0.159, 23.479], [8.366, 6.698, 23.113], [3.113, 2.6, 23.537], [8.855, 5.62, 14.874], [7.344, 2.782, 14.913], [1.366, 8.168, 21.715], [10.111, 5.409, 23.481], [3.117, 9.284, 22.012], [8.072, 9.188, 11.302], [6.839, 4.938, 15.432], [2.27, 2.063, 12.737], [2.237, 10.138, 13.541], [9.644, 6.853, 18.836], [6.093, 8.726, 14.444], [3.541, 7.422, 17.179], [9.234, 4.605, 12.306], [10.081, 7.045, 13.798], [3.476, 5.995, 15.611], [8.778, 1.34, 14.032], [4.421, 5.53, 18.211], [8.171, 9.018, 17.473], [0.674, 3.667, 12.873], [3.924, 8.936, 15.467], [6.608, 5.129, 12.531], [5.466, 1.536, 18.422], [1.086, 5.874, 12.234], [4.884, 8.09, 18.777], [10.765, 0.271, 14.774], [1.583, 7.905, 13.912]]}, "notes_on_the_results": {"known_limit": "Where our DFT code holds a lanthanide's 4f shell in the core, it uses pslibrary's PAW files with an added f projector. That projector was set by agreement with VASP, so a repeat in VASP isn't wholly independent. "}, "run_times": ["melt and quench of 2 cells with the learned potential PET-MAD, 64 runs (165 atoms): 2,135 to 6,013 s each on 4 vCPUs (AMD EPYC, Intel Xeon).", "r²SCAN relaxation in our DFT code, 128 runs (165 atoms): 300 to 4,334 s each on 16 vCPUs (AMD EPYC, Intel Xeon).", "HSE06 single point in our DFT code, 4 runs (165 atoms): 596 to 1,143 s each on 16 vCPUs (AMD EPYC, Intel Xeon)."]}